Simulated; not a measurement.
{"title": "F• breaking the last Si–Ge back bond of (*Ge)SiF₃, from the Si side, on Si₀.₅Ge₀.₅(100)-(2×1), with one F on each dimer atom (after 2 F₂), at site 4", "sort": "a radical's attack on the last back bond", "process": "chemical etching, by neutral molecules or atoms in a vacuum, with no ions, light or solvent", "equation": "(*Ge)SiF₃ + F(g) → *Ge• + SiF₄(g)", "notation": "A star marks an atom that is bound to the rest of the solid, a dot a dangling bond, and (g) one molecule or atom in the gas.", "surface": "Si₀.₅Ge₀.₅(100)-(2×1), with one F on each dimer atom. It was made from the H-ended face, with F in place of each H. The surface had already been through (*Ge)₂(*GeF)SiF + F₂(g) → (*Ge)₂SiF₂ + *GeF₂. Then came (*Ge)₂SiF₂ + F₂(g) → (*Ge)SiF₃ + *GeF. Each earlier step gave the lowest such product that a search found, whatever its barrier.", "molecules": ["F, fluorine atom"], "series": [{"series": "A radical breaks one of a surface atom's bonds (the surface: Si₀.₅Ge₀.₅(100)-(2×1), with one F on each dimer atom; the site: 4; the bond: to *Ge (a back bond); the atom's end groups: F₃; the atom's bonds to the solid: 1; the atom that the radical attacks: the reacting one; the earlier steps: 2 × F₂)", "what_changes": "the etchant", "here": "F"}, {"series": "A radical breaks one of a surface atom's bonds (the etchant: F; the atom's end groups: F₃; the atom's bonds to the solid: 1; the atom that the radical attacks: the reacting one; the earlier steps: 2 × F₂; the kind of bond: one to the solid)", "what_changes": "the surface and its site", "here": "Si₀.₅Ge₀.₅(100)-(2×1), with one F on each dimer atom; site 4; (*Ge)SiF₃; bond to *Ge (a back bond)"}, {"series": "A radical breaks one of a surface atom's bonds (the etchant: F; the surface: Si₀.₅Ge₀.₅(100)-(2×1), with one F on each dimer atom; the site: 4; the atom's end groups at first: F; the atom that the radical attacks: the reacting one; the kind of bond: one to the solid; the earlier steps' gas: F₂)", "what_changes": "the number of earlier steps on that atom, and where an atom has unlike bonds the one that breaks", "here": "2, (*Ge)SiF₃, bond to *Ge (a back bond)"}, {"series": "A radical breaks one of a surface atom's bonds (the etchant: X; the surface: Si₀.₅Ge₀.₅(100)-(2×1), with one X on each dimer atom; the site: atom 53, (*Ge)SiX₃; the bond: to *Ge (a back bond); the atom's end groups: X₃; the atom's bonds to the solid: 1; the atom that the radical attacks: the reacting one; the earlier steps: 2 × X₂)", "what_changes": "the halogen X", "here": "F"}], "method": {"slab": "The slab was cut from the bulk crystal, with 7 atomic layers and an H-capped back. The lowest 2 layers and their H are held. For this record DFT relaxed all but the 32 held atoms of the slab's 84 (Ge₂₈Si₂₈H₁₆F₁₂), in a periodic cell of 11.07 by 11.07 Å at 90° (1.22 nm²) that is 25 Å high.", "dft": "Plane-wave PAW DFT, with a cutoff of 570 eV (around which the plane waves fade out), a 2×2 mesh of k-points shifted from Γ by 0.5 and 0.5 of a step, Gaussian smearing of 0.01 eV and a dipole correction. Each gas is one molecule in a box, at the same cutoff. Structures were converged on r²SCAN+rVV10's own forces, to 0.03 eV/Å unless a doubt says otherwise, by our optimiser, in which a learned potential only chooses the next point. Each energy is then a single point with a search for lower electronic states, magnetic ones included. The values in HSE06-D3(BJ), rev-vdW-DF2 and RPBE are such single points on r²SCAN+rVV10's structures, and not those methods' own minima or saddles. RPBE has no dispersion term, so can put a state that dispersion binds, as it does a large adsorbed molecule, far too high.", "search": "Paths were searched with the potential PET-MAD (PET-MAD-S 1.6, learned from r²SCAN without spin), with D3(BJ) added. From 1 choice of reacting atoms it relaxed 80 poses with the bonds half made, tried to climb from 2 of them to saddles, and drove the bonds from 10 other starts, and found 10 paths, repeats included. One of the lowest paths was then tried in DFT. A lower path, or another reaction altogether, may exist. Any barrier between the gas and the path's start wasn't searched for in DFT. Beside those counts, a second search from 22 new starts, with another learned potential, offered DFT no further path. Paths that begin after some other reaction were refused. The lowest product was also sought by a second search, from new starts.", "zero_point_terms": "They are harmonic, from the vibrations of 9 atoms at and around the reacting bonds, with all the others held.", "warnings": "The optimiser's points go through the program's interface for dynamics, which can warn of a trajectory's energy whenever the search jumps to an unrelated structure. A real change of electronic state at a given structure shows against its single point, and is then listed as a doubt."}, "known_errors": ["For five abstractions of H from silanes and germane by H or Br atoms in the gas, whose measured activation energies are 0.03 to 0.22 eV, r²SCAN+rVV10 and HSE06-D3(BJ) gave no barrier, and CCSD(T) on r²SCAN+rVV10's paths was 67% too low, so all missed our mark. The highest step of one atom's removal didn't predict the measured activation energies of eight whole etches of Si and SiO₂, and missed our mark. Three of those, all by halogens or their atoms, had a stage for which no path to a stable product was found, and the other five were off by 0.8 eV on average (about 80%).", "In a random 44 steps with a whole barrier, a harder search from another seed moved that by a mean 0.04 eV (3%), and lowered no highest saddle by over 0.05 eV, but in two it found only a barrier 0.3 or 0.5 eV (5 or 48%) higher. Of eight with a partial or stray path, it lowered one by 1.05 eV (75% of those barriers' mean). Of 11 with no barrier, it gave a saddle in one. ", "Energies are electronic ones, extrapolated to no smearing, with no zero-point, thermal or entropy terms and no spin–orbit coupling. They hold for this slab and coverage, and the slab's size wasn't varied for this case.", "A surface that earlier steps prepared may not be in its lowest form. ", "The earlier steps leave the group in a pit, where its neighbours' new atoms can press on it, and its leaving relieves that strain. "], "doubts": ["Semilocal DFT spreads an unpaired electron too widely, which usually lowers a radical's barriers, and can remove them.", "The alloy is one random arrangement, with each layer half Ge and every dimer Si–Ge, whereas Ge gathers at a real face.", "Some of these results are doubtful; see the notes after them."], "reacting_bonds": {"mechanism_searched": "The radical binds to the reacting Si atom, and the bond parts. An attack on the bond's other atom is another step.", "site_and_mechanism": "directly", "bonds_to_form": ["Si53–F85"], "bonds_to_break": ["Si53–Ge46"]}, "outcome": "No barrier was found along this path. DFT followed it downhill to the reacted state. It starts 0.13 eV below the reactants apart, with the gas's nearest atom 3.2 Å from one of the surface's. The step's largest rise is from the path's end to the products apart.", "values": [{"quantity": "barrier from the path's start to its end", "definition": "No saddle was found, in r²SCAN+rVV10. The other methods didn't test that.", "eV": {"r²SCAN+rVV10": 0.0}}, {"quantity": "largest rise", "definition": "Each method's own largest rise from one state to a later one, between the reactants and the products, among the states that it calculated. In r²SCAN+rVV10 it's from the path's end to the products apart.", "eV": {"r²SCAN+rVV10": 0.59, "HSE06-D3(BJ)": 0.48, "rev-vdW-DF2": 0.41, "RPBE": 0.0}, "agreement": "The slab's 3 methods with dispersion span 0.18 eV, or 31% of r²SCAN+rVV10's value.", "zero_point_term_to_add_eV": {"r²SCAN+rVV10": -0.02}}, {"quantity": "reaction energy", "definition": "The energy of the products apart less that of the reactants apart. It's negative where the step releases energy. The surface after was relaxed from this path's end, and may not be in its lowest form.", "eV": {"r²SCAN+rVV10": -4.28, "HSE06-D3(BJ)": -4.2, "rev-vdW-DF2": -4.6, "RPBE": -5.1}, "agreement": "The slab's 3 methods with dispersion agree on the sign, and span 0.40 eV, or 9% of r²SCAN+rVV10's value. RPBE, without dispersion, has the same sign as r²SCAN+rVV10.", "zero_point_term_to_add_eV": {"r²SCAN+rVV10": 0.05}}, {"quantity": "reaction energy before anything leaves", "definition": "The energy of the path's end less that of the reactants apart.", "eV": {"r²SCAN+rVV10": -4.87, "HSE06-D3(BJ)": -4.68, "rev-vdW-DF2": -5.02, "RPBE": -4.85}, "agreement": "The slab's 3 methods with dispersion agree on the sign, and span 0.34 eV, or 7% of r²SCAN+rVV10's value. RPBE, without dispersion, has the same sign as r²SCAN+rVV10.", "zero_point_term_to_add_eV": {"r²SCAN+rVV10": 0.08}}, {"quantity": "desorption energy of what leaves", "definition": "The energy of the products apart less that of the path's end. It includes the surface's relaxation afterwards, and no barrier to it was searched for.", "eV": {"r²SCAN+rVV10": 0.59, "HSE06-D3(BJ)": 0.48, "rev-vdW-DF2": 0.41, "RPBE": -0.25}, "agreement": "The slab's 3 methods with dispersion agree on the sign, and span 0.18 eV, or 31% of r²SCAN+rVV10's value. RPBE, without dispersion, has the opposite sign to r²SCAN+rVV10.", "zero_point_term_to_add_eV": {"r²SCAN+rVV10": -0.02}}], "notes": ["A separate search over sites and conformers found no product of this equation alone that lies more than 0.05 eV below this path's."], "states": {"about": "All of these are r²SCAN+rVV10's, unless a key names another method. An atom's number is its place in the cell, and a bonded neighbour is any atom within about 1.3 times the sum of the covalent radii, which at a saddle can be a mere contact. Energies count from the surface before the step, with any arriving gas far away. Bader's charges are left out where their basins were doubtful, and on a slab with covalent bonds between like atoms, where their signs can mislead. Löwdin's are on another scale, and are too positive by the electrons that their orbitals miss, as their mean shows. Atoms' moments are Hirshfeld's. A slab's gap and edges are those of the whole thin slab at its k-points, surface states and underside included, so they aren't the material's own. Those points omit Γ, so they can overstate even the slab's gap, and serve only to compare states. Where a molecule has no bound empty level, its LUMO is a state of its box. The dipole is the whole cell's, and is positive where its positive end is on top.", "in_order": [{"state": "the surface before the step", "is": "a minimum", "lengths_Å": {"Si53–Ge46": 2.36}, "bonded_neighbours_Å": {"Ge46": "Si53 2.36, Ge54 2.43, Ge33 2.44, Ge38 2.45", "Si53": "F83 1.56, F81 1.59, F77 1.59, Ge46 2.36"}, "loewdin_charges_e": {"Ge46": -0.1, "Si53": 1.74, "mean of all atoms": 0.04}, "gap_eV": {"r²SCAN+rVV10": 1.58, "HSE06-D3(BJ)": 2.01}, "band_edges_from_the_vacuum_eV": {"r²SCAN+rVV10": {"highest_filled": -7.2, "lowest_empty": -5.62}, "HSE06-D3(BJ)": {"highest_filled": -7.56, "lowest_empty": -5.55}}, "dipole_e_Å": -1.47}, {"state": "the arriving gas", "is": "an atom of F", "bonded_neighbours_Å": {"F85": "none"}, "loewdin_charges_e": {"F85": 0.0, "mean of all atoms": 0.0}, "moments_muB": {"molecule": 1.0, "F85": 1.0}}, {"state": "the path's start", "is": "no minimum, but the point from which DFT's free relaxation began, as the potential's search placed it", "energy_eV": -0.13, "lengths_Å": {"Si53–F85": 3.64, "Si53–Ge46": 2.37}}, {"state": "the path's end", "is": "a minimum", "energy_eV": -4.87, "lengths_Å": {"Si53–F85": 1.55, "Si53–Ge46": 4.42}, "bonded_neighbours_Å": {"Ge46": "Ge38 2.43, Ge54 2.44, Ge33 2.45", "Si53": "F85 1.55, F83 1.56, F81 1.57, F77 1.58", "F85": "Si53 1.55"}, "loewdin_charges_e": {"Ge46": 0.11, "Si53": 2.14, "F85": -0.45, "mean of all atoms": 0.04}, "moments_muB": {"cell": 1.0, "Ge46": 0.46}, "gap_eV": {"r²SCAN+rVV10": 0.71, "HSE06-D3(BJ)": 1.06}, "dipole_e_Å": -1.35}, {"state": "the surface after the step", "is": "a minimum", "bonded_neighbours_Å": {"Ge46": "Ge38 2.44, Ge54 2.44, Ge33 2.45"}, "loewdin_charges_e": {"Ge46": 0.11, "mean of all atoms": 0.04}, "moments_muB": {"cell": 1.0, "Ge46": 0.46}, "gap_eV": {"r²SCAN+rVV10": 0.72, "HSE06-D3(BJ)": 1.06}, "band_edges_from_the_vacuum_eV": {"r²SCAN+rVV10": {"highest_filled": -6.69, "lowest_empty": -5.97}, "HSE06-D3(BJ)": {"highest_filled": -6.94, "lowest_empty": -5.88}}, "dipole_e_Å": -1.41}, {"state": "the leaving gas", "is": "a molecule of SiF₄", "lengths_Å": {"Si53–F85": 1.56}, "bonded_neighbours_Å": {"Si53": "F83 1.56, F85 1.56, F81 1.56, F77 1.56", "F85": "Si53 1.56"}, "loewdin_charges_e": {"Si53": 2.19, "F85": -0.47, "mean of all atoms": 0.06}, "homo_lumo_gap_eV": {"r²SCAN+rVV10": 10.51, "HSE06-D3(BJ)": 11.53}}]}, "structures": {"about": "Positions in Å of the reacting groups and the atoms that hold them, with the vacuum along +z. The minima and saddles are r²SCAN+rVV10's. The slab is periodic in its plane, so two bonded atoms may be printed a cell apart.", "the path's start": "Ge33 2.80 5.53 12.57; Ge38 -0.03 8.21 12.51; Ge46 1.44 6.95 14.01; Si53 1.15 5.59 15.93; Ge54 2.34 8.95 15.07; F77 0.80 4.07 15.60; F81 2.65 5.53 16.42; F83 0.24 6.15 17.07; F85 1.29 4.15 19.28", "the path's end": "Ge33 2.73 5.51 12.60; Ge38 0.00 8.28 12.44; Ge46 1.33 6.95 13.99; Si53 0.47 4.10 17.26; Ge54 2.26 8.90 15.12; F77 0.09 2.98 16.21; F81 1.60 5.00 16.64; F83 -0.79 4.97 17.54; F85 0.94 3.45 18.59"}, "notes_on_the_results": {"doubts": ["The program warned of the electronic state or energy of the path's end (changed spin)."]}, "run_times": ["r²SCAN+rVV10 relaxation, with the learned potential PET-MAD choosing the steps, 13 runs (80 to 84 atoms): 41 to 684 s each on 16 vCPUs (AMD EPYC, Intel Xeon).", "r²SCAN+rVV10 single point, with a search for lower electronic states, 15 runs (80 to 85 atoms): 64 to 2,351 s each on 16 vCPUs (AMD EPYC, Intel Xeon).", "search for the lowest product with the learned potential PET-MAD and D3(BJ), 3 runs (82 to 85 atoms): 68 to 276 s each on 16 vCPUs (AMD EPYC, Intel Xeon).", "r²SCAN+rVV10 relaxation of a molecule in the DFT code, with the learned potential PET-MAD choosing the steps, 4 runs (1 to 5 atoms): 16 to 25 s each on 8 vCPUs (AMD EPYC).", "r²SCAN+rVV10 single point of a molecule in the DFT code, with a search for lower electronic states, 4 runs (1 to 5 atoms): 18 to 32 s each on 8 vCPUs (AMD EPYC).", "relaxations with the learned potential PET-MAD and D3(BJ) (84 atoms): 148 s on 8 vCPUs (Intel Xeon).", "search for the step's paths with the learned potential PET-MAD and D3(BJ) (85 atoms): 799 s on 16 vCPUs (AMD EPYC).", "starts for a second search with the learned potential PET-MAD and D3(BJ) (85 atoms): 125 s on 8 vCPUs (AMD EPYC).", "searches for saddles and their ends with a learned potential, and not DFT (85 atoms): 61 s on one shared H100.", "r²SCAN+rVV10 search for saddles and their ends in the DFT code, with the learned potential PET-MAD choosing the steps (85 atoms): 1,928 s on 16 vCPUs (AMD EPYC).", "first guesses at the step's saddles with the learned potential PET-MAD and D3(BJ) (85 atoms): 146 s on 16 vCPUs (AMD EPYC).", "relaxations with a learned potential, and not DFT (80 atoms): 8 s on one shared H100.", "checks of the proposed structures with the learned potential PET-MAD and D3(BJ) (85 atoms): 38 s on 8 vCPUs (AMD EPYC).", "rev-vdW-DF2 single point of a molecule in the DFT code, with a search for lower electronic states, 2 runs (1 to 5 atoms): 17 s each on 8 vCPUs (AMD EPYC).", "RPBE single point of a molecule in the DFT code, with a search for lower electronic states, 2 runs (1 to 5 atoms): 8 to 10 s each on 8 vCPUs (AMD EPYC).", "HSE06-D3(BJ) single point of a molecule in the DFT code, with a search for lower electronic states, 2 runs (1 to 5 atoms): 10 to 16 s each on 8 vCPUs (AMD EPYC).", "rev-vdW-DF2 single point, with a search for lower electronic states (84 atoms): 68 s on 16 vCPUs (AMD EPYC).", "RPBE single point, with a search for lower electronic states (84 atoms): 77 s on 16 vCPUs (AMD EPYC).", "HSE06-D3(BJ) single point, with a search for lower electronic states (84 atoms): 19 s on one H200.", "rev-vdW-DF2 single points on 2 structures in the DFT code, with a search for lower electronic states (85 atoms): 732 s on 16 vCPUs (Intel Xeon).", "RPBE single points on 2 structures in the DFT code, with a search for lower electronic states (85 atoms): 482 s on 16 vCPUs (Intel Xeon).", "HSE06-D3(BJ) single points on 2 structures in the DFT code, with a search for lower electronic states (85 atoms): 2,851 s on 16 vCPUs (Intel Xeon).", "r²SCAN+rVV10 force constants by finite differences in the DFT code, 3 runs (80 to 85 atoms): 830 to 1,576 s each on 16 vCPUs (AMD EPYC, Intel Xeon).", "r²SCAN+rVV10 force constants by finite differences in the DFT code, 2 runs (1 to 5 atoms): 24 to 86 s each on 8 vCPUs (AMD EPYC)."]}